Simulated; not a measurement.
{"formula": "La2Ag3In4Al", "space_group": "P-4m2", "property": "relaxed structure and formation energy", "method": {"name": "r²SCAN", "program": "dft", "known_error": "On alloys and other crystals with few anions or none in our tests, it missed measured formation enthalpies by 0.05 eV per atom and volumes by 1.5% on average. Its competing phases and elements may have used any of our builds. Put on one zero, their energies agreed within 0.13 meV per atom in nine of ten, but about one magnetic run in fifty ended in another state."}, "notes": ["A learned potential took the relaxation's first steps, and DFT finished it. No distortion of lower symmetry was looked for, except any that an order of spins or orbitals brings, so the crystal may be unstable against one.", "The hull is built from a list of measured and predicted phases of these elements, in the same method. Most of those were relaxed by a learned potential and then loosely by DFT, which in a few left the potential's cell as it was.", "In our tests the cohesive energies of 22 transition metals missed by 0.4 eV per atom on average, and a compound carries its elements' errors in proportion.", "The states at the Fermi level are averaged over about 0.1 eV.", "A label such as Ag1 counts that element's sites, in the structure's order.", "Our list of phases has no other structure of this formula, so none was compared."], "values": {"formation_energy_eV_per_atom": -0.426, "energy_above_hull_meV_per_atom": 27, "cohesive_energy_eV_per_atom": 3.39, "band_gap_eV": 0.0, "states_at_fermi_level_per_eV_per_atom": 0.44, "unenhanced_sommerfeld_coefficient_mJ_per_K2_per_mol_of_atoms": 1.04, "density_g_per_cm3": 7.44, "volume_Å3_per_atom": 24.28, "magnetic_order": "none", "dimensions_of_bonding": 3, "is_polar": false, "nearest_neighbours_Å": {"Ag–In": 2.66, "In–Al": 2.77, "La–In": 3.47}, "neighbours": {"La": "8 In (4 at 3.47 and 4 at 3.75 Å), 6 Ag (4 at 3.49 and 2 at 3.68 Å) and 2 Al at 3.68 Å", "Ag1": "4 In at 2.77 Å, 4 Al at 3.21 Å and 4 La at 3.68 Å [distorted cuboctahedron]", "Ag2": "5 In (1 at 2.66 and 4 at 2.80 Å) and 4 La at 3.49 Å", "In1 and In2": "4 Ag at 2.80 Å, 4 In at 3.21 Å and 4 La at 3.75 Å [distorted cuboctahedron]", "In3": "3 Ag (1 at 2.66 and 2 at 2.77 Å), 2 Al at 2.77 Å and 4 La at 3.47 Å", "Al": "4 In at 2.77 Å, 4 Ag at 3.21 Å and 4 La at 3.68 Å [distorted cuboctahedron]"}, "lowest_mixture_of_other_formulas": [{"formula": "La3Ag4In7", "space_group": "C2/m", "share_of_atoms": 0.56, "formation_energy_eV_per_atom": -0.469, "structure_is_from": "Alexandria"}, {"formula": "La2Ag5Al5", "space_group": "Pmmm", "share_of_atoms": 0.24, "formation_energy_eV_per_atom": -0.394, "structure_is_from": "Alexandria"}, {"formula": "La4AgIn12", "space_group": "Im-3m", "share_of_atoms": 0.17, "formation_energy_eV_per_atom": -0.562, "structure_is_from": "Alexandria"}, {"formula": "Ag", "share_of_atoms": 0.03}], "energy_above_that_mixture_meV_per_atom": 27}, "structure": {"cell": {"a": 4.545, "c": 11.754}, "sites": [["La", "2g", 0, 0.5, 0.2458], ["Ag", "1a", 0, 0, 0], ["Ag", "2g", 0, 0.5, 0.6386], ["In", "1c", 0.5, 0.5, 0.5], ["In", "1d", 0, 0, 0.5], ["In", "2g", 0, 0.5, 0.865], ["Al", "1b", 0.5, 0.5, 0]], "relaxed_in": "r²SCAN", "before_relaxation": {"source": "a calculated one from the Alexandria database", "space_group": "P-4m2", "cell": {"a": 4.582, "c": 11.789}, "sites": [["La", "2g", 0, 0.5, 0.2446], ["Ag", "1a", 0, 0, 0], ["Ag", "2g", 0, 0.5, 0.6388], ["In", "1c", 0.5, 0.5, 0.5], ["In", "1d", 0, 0, 0.5], ["In", "2g", 0, 0.5, 0.8652], ["Al", "1b", 0.5, 0.5, 0]]}}, "notes_on_the_results": {"notes": ["The formation energy is relative to double hcp La, fcc Ag, tetragonal In and fcc Al.", "No lower state came from starting with parallel or opposed spins."]}, "run_times": {"relaxation_and_ground_state": ["The learned potential PET-MAD, first guess at the structure, which DFT may not use (10 atoms): 10 s on 4 vCPUs (AMD EPYC).", "r²SCAN single point, 9 runs: from 18 s (10 atoms, 128 k-points, spin-polarised, light settings) to 62 s (20 atoms, 64 k-points, spin-polarised, light settings) on 4 vCPUs (Intel Xeon), summing to 5.6 min.", "r²SCAN single point, 2 runs (20 atoms, 64 k-points, spin-polarised, light settings): 35 to 37 s each on 16 vCPUs (Intel Xeon).", "r²SCAN relaxation, 2 runs (10 atoms): 21 s (196 k-points, 6 steps) and 24 s (384 k-points, 5 steps) on 16 vCPUs (Intel Xeon).", "r²SCAN single point with band energies (10 atoms, 196 k-points, bands at 93 k-points): 20 s on 16 vCPUs (Intel Xeon).", "Together these used 60 vCPU-minutes."]}}